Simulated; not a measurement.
{"formula": "MgNi4Zn5", "space_group": "P4/mmm", "property": "relaxed structure and formation energy", "method": {"name": "r²SCAN", "program": "dft", "known_error": "On alloys and other crystals with few anions or none in our tests, it missed measured formation enthalpies by 0.05 eV per atom and volumes by 1.5% on average. Its competing phases and elements may have used any of our builds. Put on one zero, their energies agreed within 0.13 meV per atom in nine of ten, but about one magnetic run in fifty ended in another state."}, "notes": ["A learned potential took the relaxation's first steps, and DFT finished it. No distortion of lower symmetry was looked for, except any that an order of spins or orbitals brings, so the crystal may be unstable against one.", "The hull is built from a list of measured and predicted phases of these elements, in the same method. Most of those were relaxed by a learned potential and then loosely by DFT, which in a few left the potential's cell as it was.", "In our tests the cohesive energies of 22 transition metals missed by 0.4 eV per atom on average, and a compound carries its elements' errors in proportion.", "The states at the Fermi level are averaged over about 0.1 eV.", "A label such as Ni1 counts that element's sites, in the structure's order.", "The formation energy is relative to hcp Mg, ferromagnetic fcc Ni and hcp Zn.", "Our list of phases has no other structure of this formula, so none was compared."], "caution": "Some of these results are doubtful; see the notes after them.", "structure": {"cell": {"a": 2.917, "c": 14.788}, "sites": [["Mg", "1a", 0, 0, 0], ["Ni", "2g", 0, 0, 0.2211], ["Ni", "2g", 0, 0, 0.4074], ["Zn", "1d", 0.5, 0.5, 0.5], ["Zn", "2h", 0.5, 0.5, 0.1297], ["Zn", "2h", 0.5, 0.5, 0.3142]], "relaxed_in": "r²SCAN", "before_relaxation": {"source": "a calculated one from the Alexandria database", "space_group": "P4/mmm", "cell": {"a": 2.964, "c": 14.943}, "sites": [["Mg", "1a", 0, 0, 0], ["Ni", "2g", 0, 0, 0.2198], ["Ni", "2g", 0, 0, 0.4069], ["Zn", "1d", 0.5, 0.5, 0.5], ["Zn", "2h", 0.5, 0.5, 0.1284], ["Zn", "2h", 0.5, 0.5, 0.3136]]}}, "values": {"formation_energy_eV_per_atom": -0.197, "energy_above_hull_meV_per_atom": 56, "cohesive_energy_eV_per_atom": 2.97, "band_gap_eV": 0.0, "states_at_fermi_level_per_eV_per_atom": 0.41, "unenhanced_sommerfeld_coefficient_mJ_per_K2_per_mol_of_atoms": 0.97, "density_g_per_cm3": 7.73, "volume_Å3_per_atom": 12.58, "magnetic_order": "none", "dimensions_of_bonding": 3, "is_polar": false, "nearest_neighbours_Å": {"Ni–Zn": 2.47, "Mg–Zn": 2.82}, "neighbours": {"Mg": "8 Zn at 2.82 Å and 4 Mg at 2.92 Å", "Ni1": "8 Zn (4 at 2.47 and 4 at 2.48 Å) and 1 Ni at 2.75 Å", "Ni2": "8 Zn at 2.48 Å and 6 Ni (1 at 2.74, 1 at 2.75 and 4 at 2.92 Å)", "Zn1": "8 Ni at 2.48 Å and 6 Zn (2 at 2.75 and 4 at 2.92 Å)", "Zn2": "4 Ni at 2.47 Å, 5 Zn (1 at 2.73 and 4 at 2.92 Å) and 4 Mg at 2.82 Å", "Zn3": "8 Ni at 2.48 Å and 6 Zn (1 at 2.73, 1 at 2.75 and 4 at 2.92 Å)"}, "shortest_distances_of_other_pairs_Å": {"Mg–Ni": 3.27}, "lowest_mixture_of_other_formulas": [{"formula": "NiZn", "space_group": "P4/mmm", "share_of_atoms": 0.7, "formation_energy_eV_per_atom": -0.254, "structure_is_from": "the Materials Project"}, {"formula": "Mg2NiZn3", "space_group": "R-3m", "share_of_atoms": 0.3, "formation_energy_eV_per_atom": -0.253, "structure_is_from": "Alexandria"}], "energy_above_that_mixture_meV_per_atom": 56}, "notes_on_the_results": {"notes": ["In a separate calculation of its elastic constants at 0 K, a strain lowered the structure's energy, so it came out mechanically unstable. These values are for it undistorted.", "No lower state came from starting with parallel or opposed spins."]}, "run_times": {"relaxation_and_ground_state": ["The learned potential PET-OMat, first guess at the structure, which DFT may not use (10 atoms): 11 s on 4 vCPUs (AMD EPYC).", "r²SCAN single point, 11 runs: from 11 s (10 atoms, 288 k-points, light settings) to 27 s (20 atoms, 144 k-points, spin-polarised, light settings) on 4 vCPUs (AMD EPYC), summing to 3.6 min.", "r²SCAN relaxation (10 atoms, 324 k-points, 6 steps): 10 s on 16 vCPUs (AMD EPYC).", "r²SCAN single point with band energies (10 atoms, 392 k-points, bands at 175 k-points): 11 s on 16 vCPUs (AMD EPYC).", "Together these used 21 vCPU-minutes."]}}